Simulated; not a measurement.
{"formula": "NdSBr", "space_group": "P2_1/c", "property": "electric field gradients and quadrupole couplings", "method": {"name": "r²SCAN+rVV10", "program": "our DFT code", "known_error": "In our tests on 74 crystals, 83 quadrupole couplings of various elements lay typically 10% from the measured ones, and within 25% four times in five, though small ones can be far off."}, "notes": ["The gradients are for atoms at rest. Vzz is the tensor's principal value of largest size. A coupling is the size of eQVzz/h, for the isotope's tabulated quadrupole moment Q (Stone, IAEA, INDC(NDS)-0833, 2021).", "Any hyperfine field from the 4f moments of Nd is left out.", "The remaining notes are on the crystal's structure and ground state.", "Nd is calculated as trivalent, with its 4f electrons held in the core, so their moment and levels are left out. Its PAW file is pslibrary's, regenerated with an added f projector that was set by agreement with VASP.", "The gap in r²SCAN+rVV10 is usually too narrow, but the 4f levels that are left out, above all Pr's and Tb's, can really lie inside a wide gap, and make the real one narrower still."], "caution": "Some of these results are doubtful; see the notes after them.", "structure": {"cell": {"a": 6.948, "b": 7.085, "c": 6.921, "beta": 99.15}, "sites": [["Nd", "4e", 0.1824, 0.036, 0.289], ["S", "4e", 0.0553, 0.7402, 0.5076], ["Br", "4e", 0.4137, 0.1126, 0.7154]], "relaxed_in": "r²SCAN+rVV10", "starting_structure": "a measured one from the Crystallography Open Database"}, "values": {"sites": {"Nd": {"Vzz_1e21_V_per_m2": null}, "S": {"Vzz_1e21_V_per_m2": -1.26, "asymmetry": 0.85, "isotope": "33S", "quadrupole_coupling_size_MHz": 2.12, "highest_NQR_line_MHz": 1.18}, "Br": {"Vzz_1e21_V_per_m2": -10.4, "asymmetry": 0.81, "Vzz_axis": "at 77° to its shortest bond (to Nd)", "isotope": "79Br", "quadrupole_coupling_size_MHz": 77.8, "highest_NQR_line_MHz": 43.0}}}, "ground_state": {"method": "r²SCAN+rVV10", "program": "our DFT code", "energy_above_hull_meV_per_atom": 0, "magnetic_order_without_4f_moments": "none"}, "notes_on_the_results": {"notes": ["In 10²¹ V/m², Vzz comes out as +7.04 (asymmetry 0.95) at Nd. That isn't given as a value, since the 4f electrons are frozen as a round shell, which leaves out their own gradient.", "By Löwdin's projections, Br's p orbital along the axis of Vzz holds 1.88 electrons, and the two across it 1.78 each on average. These counts move charge from anions to cations, so they compare only between sites with like neighbours, and to about 0.03 electron. In our tests an imbalance of under 0.2 electron followed the gradient poorly.", "Where the asymmetry is near 1, Vzz's sign and axis say little."]}, "run_times": {"this_property": ["Our DFT code, r²SCAN+rVV10 single point with electric field gradients (12 atoms, 126 k-points): 9 s on 16 vCPUs (AMD EPYC).", "Our DFT code, r²SCAN+rVV10 single point (12 atoms, 126 k-points): 13 s on 16 vCPUs (AMD EPYC).", "Together these used 5.9 vCPU-minutes."]}}